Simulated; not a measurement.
{"step": "RuCl(CO)* → RuCl* + CO*", "face": "RuAl(110)", "about": "Part of a network of reactions for the thermal atomic layer deposition of RuAl on itself. The slab was cut from the crystal at rev-vdW-DF2's lattice (a = 2.993 Å), and is 6.3 Å thick, with its lowest 50% of atoms held and Al and Ru outermost. In rev-vdW-DF2 its surface energy is 42% above that of the lowest face that was tried, (100), at chemical potentials midway between those of the film's equilibria with its two neighbouring solids. In rev-vdW-DF2's tests of this slab with Cl, CO and an adatom, a finer k-mesh than the energies' moved an energy of adsorption by up to 0.007 eV (0.4%), a wider cell (where the site was the same) by 0.01 eV (0.6%), and more held layers by 0.05 eV (2.7%), where the percentages are of those energies' mean size. The clean slab has no moment in rev-vdW-DF2, but r²SCAN+rVV10 has a magnetic state that is 1 meV an atom lower, which isn't used.", "method": "Plane-wave PAW DFT in our DFT code. rev-vdW-DF2 made the structures and vibrations, from starts that learned potentials proposed, and r²SCAN+rVV10, optB88-vdW and RPBE are single points on those structures. optB88-vdW is close kin to rev-vdW-DF2, so their agreement shows little, and RPBE has no dispersion, so it binds large fragments too weakly. A star marks what is adsorbed. Each fragment is alone in its cell on a clean face, where a film that grows is crowded and rough. Energies are electronic, with no zero-point energy unless they say so. The slab is Al32Ru32, with its lowest 32 atoms held, in a cell of 1.01 nm² by 22.5 Å, with a dipole correction. Its k-mesh is 2×2 shifted for structures and 3×3 for energies, which are extrapolated from a Gaussian smearing of 0.2 eV. Each energy had a search for lower electronic states. rev-vdW-DF2's also tested for a magnet, and the other methods have spin only where it found one. Wavenumbers are with the slab held still, so by the reduced mass the stretch of a bond to one of its atoms is too low, by up to about half where that atom is much the lighter. Reactants and products are each at their lowest found, and apart, from runs that aren't among those timed here. Atoms count as bonded within 1.22 times the sum of their covalent radii plus 0.1 Å, and hollows of different stacking aren't told apart.", "search": "The learned potential PET-MAD began 18 scans and 40 guesses with the bonds half made, and refined the lowest, which it also tried at 24 other places. Another learned potential climbed from 32 copies of the lowest tops. DFT tried 3 of the lowest paths, and a lower one may exist. Moves between sites and conformers are taken to be faster than the step. One calculator jumped between all these structures, which is the likely cause of any warning on its trajectory's energy.", "known_errors": ["Against 15 barriers of small molecules on Ru, Rh, Ir and NiAl, derived from measurements (three are those of functionals that match molecular beams, one of them RPBE), the mean absolute error was 0.41 eV (46% of the mean size) in rev-vdW-DF2, 0.50 (55%) in r²SCAN+rVV10, 0.35 (39%) in optB88-vdW and 0.16 (18%) in RPBE. On average rev-vdW-DF2 put the 7 from the gas 0.56 eV (77%) too low, the 5 splittings on the surface 0.29 eV (31%) too low and the 3 recombinations 0.28 eV (22%) too high. In rev-vdW-DF2, 29 differences between them of over 0.2 eV (0.87 on average) were 58% off, and 86% had the right sign. So rev-vdW-DF2 missed our pass mark (0.2 eV and 25%, with differences under 50% off and 85% right in sign). RPBE met it. Trends between faces are barely tested. No measured case had a halogen, a precursor or a large ligand, or was on Mo or a silicide.", "In all 26 whole reactions that were checked against tabulated enthalpies (of metal halides, carbonyls and RuO₄), all four methods put the way from the gaseous precursor to the film too far uphill, by a mean 1.6 to 1.9 eV a molecule (47% to 57% of the mean size). Their spread doesn't show this error, and how it's shared among the steps is unknown.", "A random 162 steps were searched again on PET-MAD alone, about three times as hard and from another seed. In rev-vdW-DF2 its top was over 0.1 eV lower (about 14% of a typical barrier) in 24, and that much higher in 11. Only 10 of the lower ones were converged saddles that lead to the products, and those were at most 0.5 eV lower.", "As a test of the program alone, VASP made r²SCAN+rVV10 single points on the same structures for 1099 steps of smaller fragments without spin. Its barriers differed from our DFT code's by a mean 0.004 eV (0.6% of their mean size), and by at most 0.03."], "outcome": "The top is a saddle that was converged on DFT's forces, with a negative curvature along its mode. DFT relaxations from its two sides gave the structures before and after it. Those could stop at 0.05 eV/Å, so either may be a shelf and no true minimum.", "top_above_the_reactants_eV": {"rev-vdW-DF2": 0.4, "r²SCAN+rVV10": 0.41, "optB88-vdW": 0.33, "RPBE": 0.2, "range": "0.21 eV, 63% of their mean size (0.08 eV without RPBE)"}, "reaction_energy_eV": {"rev-vdW-DF2": -0.28, "r²SCAN+rVV10": -0.16, "optB88-vdW": -0.33, "RPBE": -0.58, "range": "0.42 eV, 124% of their mean size (0.17 eV without RPBE)", "signs": "agree"}, "rates": {"about": "By transition-state theory, at kT/h over the highest in free energy of the top and the two sides, with no tunnelling, diffusion or count of equivalent paths. Where two fragments meet, a constant is per site, and is to be multiplied by both coverages. The adsorbate's atoms vibrate harmonically on a rigid slab, with imaginary modes and those under 50 cm⁻¹ raised to that, which understates the entropy of what is loosely bound.", "°C": [200, 300, 400], "forward": {"rev-vdW-DF2_zero_point_change_to_the_top_eV": 0.0, "rev-vdW-DF2_prefactor_over_the_top_at_300_°C_per_s": "1.9e+13", "log10_rate_constant_per_s": {"rev-vdW-DF2": [9.0, 9.8, 10.4], "r²SCAN+rVV10": [8.9, 9.7, 10.2], "optB88-vdW": [9.8, 10.4, 10.9], "RPBE": [11.1, 11.5, 11.8], "range": [2.2, 1.8, 1.6], "range_without_RPBE": [0.9, 0.7, 0.7]}}, "backward": {"rev-vdW-DF2_zero_point_change_to_the_top_eV": -0.01, "rev-vdW-DF2_prefactor_over_the_top_at_300_°C_per_s": "7.1e+11", "log10_rate_constant_per_s": {"rev-vdW-DF2": [4.7, 5.9, 6.8], "r²SCAN+rVV10": [5.9, 6.9, 7.7], "optB88-vdW": [4.9, 6.1, 7.0], "RPBE": [3.6, 5.0, 6.0], "range": [2.3, 1.9, 1.7], "range_without_RPBE": [1.2, 1.0, 0.9]}}}, "in_rev-vdW-DF2": {"apart": {"RuCl(CO)*": "Ru to 2 Al and 2 Ru; C to 1 Al and 2 Ru; O to 1 Ru; Cl to 1 Ru", "RuCl*": "Ru to 2 Al and 2 Ru", "CO*": "C to 1 Ru"}, "along_the_path": {"before": {"eV_against_the_top_on_the_structures_mesh": -0.01, "parting_Ru1–C2_Å": 2.38, "bonded": "Ru to 2 Al and 2 Ru; C to 1 Ru; Cl to 1 Ru"}, "top": {"eV_against_the_top_on_the_structures_mesh": 0.0, "parting_Ru1–C2_Å": 2.66, "bonded": "Ru to 2 Al and 2 Ru; C to 1 Ru; Cl to 1 Ru"}, "after": {"eV_against_the_top_on_the_structures_mesh": -0.06, "parting_Ru1–C2_Å": 3.51, "bonded": "Ru to 2 Al and 2 Ru; C to 1 Ru; Cl to 1 Ru"}}, "at_the_top": {"bonds_to_the_slab_Å": {"Ru1–Al(s)": [2.3, 3.0], "Ru1–Ru(s)": [2.33, 2.92], "C2–Ru(s)": [1.88], "Cl4–Ru(s)": [2.46]}, "own_bonds_Å": {"C2–O3": 1.17, "Ru1–Cl4": 2.32}, "bader_charge_e": -1.03, "bader_charges_e": {"Ru1": -0.21, "C2": 0.76, "O3": -1.12, "Cl4": -0.46}, "work_function_eV": {"clean": 4.91, "with_it": 5.22}, "d_band_centre_of_the_bonded_atoms_when_clean_eV": -0.83, "largest_move_of_a_slab_atom_Å": 0.35, "wavenumbers_cm-1": "47i 52 55 78 136 176 202 293 328 421 434 1861", "structure_Å": "Ru1 0.00 0.00 1.70; C2 -1.65 2.05 2.10; O3 -1.58 1.96 3.27; Cl4 0.30 -2.12 2.60; Al(s) 0.74 2.39 0.03; Al(s) -1.21 -0.19 -0.25; Ru(s) 1.64 -0.03 0.03; Ru(s) -0.12 -2.51 0.20; Ru(s) -1.79 2.23 0.24"}}, "run_times": ["a search for a fragment's poses with the learned potential PET-MAD (68 atoms): 425 s on 16 vCPUs (AMD EPYC).", "a search for a step's saddles with the learned potential PET-MAD (68 atoms): 1,062 s on 16 vCPUs (Intel Xeon).", "rev-vdW-DF2 search for a saddle and its ends in our DFT code, with the learned potential PET-MAD choosing the steps, 2 runs (68 atoms): 191 to 662 s each on 16 vCPUs (AMD EPYC).", "rev-vdW-DF2 relaxation of a slab in our DFT code (64 atoms): 22 s on 16 vCPUs (AMD EPYC).", "rev-vdW-DF2 single point on a slab in our DFT code, with a search for lower electronic states, 3 runs (64 to 68 atoms): 40 to 566 s each on 16 vCPUs (Intel Xeon).", "r²SCAN+rVV10 single point on a slab in our DFT code, with a search for lower electronic states, 2 runs (64 to 68 atoms): 60 to 117 s each on 16 vCPUs (AMD EPYC).", "optB88-vdW single point on a slab in our DFT code, with a search for lower electronic states, 2 runs (64 to 68 atoms): 32 to 61 s each on 16 vCPUs (AMD EPYC, Intel Xeon).", "RPBE single point on a slab in our DFT code, with a search for lower electronic states, 2 runs (64 to 68 atoms): 22 to 48 s each on 16 vCPUs (AMD EPYC, Intel Xeon).", "searches for saddles and their ends with a learned potential, and not DFT (68 atoms): 31 s on one shared H100.", "rev-vdW-DF2 force constants of an adsorbate by finite differences in our DFT code (68 atoms): 284 s on 16 vCPUs (Intel Xeon)."]}